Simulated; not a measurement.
{"material": "amorphous Al₅₄Sc₂₈La₁₈ oxide", "family": "amorphous high-κ oxides", "design": {"base": "Al", "second": "Sc", "second_percent": 28, "third": "La", "third_percent": 18, "fourth": null, "fourth_percent": 0, "nitrogen": 0}, "nominal_atomic_percent": {"Al": 21.6, "La": 7.2, "O": 60.0, "Sc": 11.2}, "method": "The learned potential PET-MAD-S 1.6 cooled 6 melts of about 100 atoms (starting temperature 3400 to 4100 K) at 74 to 91 K/ps, with its pressure corrected to DFT's, to 45% of their starting temperature, and then to 300 K in a few ps. r²SCAN+rVV10 then relaxed each glass's atoms and volume at 0 K. Springs kept the hot anions from pairing. So fast a quench leaves more disorder than a real glass has, and the composition may really crystallise or unmix. VASP then calculated the cells in r²SCAN+rVV10 at one k-point, without spin. A cell counts as relaxed if no force is over 0.15 eV/Å. A learned potential proposes how the ions follow a strain or a field, and directions in which it slides are pinned. That can leave one cell's modulus a fifth too high. The moduli are Voigt's averages, an upper bound. Neighbours are counted within 1.32 times the cation's usual distance to its three nearest anions, and their means are over the cations. The mean bond length averages each kind of bond's median. The formation energy is from the elements' crystals and molecules, whose runs had their own cutoff and k-meshes, with no correction. The electrons' responses are plain r²SCAN's. The spectrum is of independent electrons on a finer mesh, with the empty bands raised by HSE06's shift. Tauc's line is fitted where α is 30,000 to 200,000 per cm, and no gap is given where it ends well below the cells' lowest transitions. The index is at 633 nm, from ε∞ in a finite field, with that spectrum's dispersion.", "check_against_measurements": {"summary": "Against measurements on dense films and bulk glasses of oxides and oxynitrides, this method's mean error, and its root-mean-square error in a change, were: density 1% low and 5% (45 cases); Young's modulus 18% low and 21% (29 cases); index 1% high and 3% (34 cases); dielectric constant κ 3% low and 37% (76 cases); Tauc gap 13% low and 23% (31 cases, and 1 with no value). Over amorphous materials of all sorts, they were 1% high and 2% for 50 bond lengths, and 1% high and 13% for 53 coordination numbers. No formation energy or thermal conductivity was compared.", "properties": {"density": {"bar": "met", "least_change_taken_as_resolved": "12%"}, "Young's modulus": {"bar": "missed, with an error in a change of 21% (23% among films), against a bar of 11% and 64% for predicting no change", "least_change_taken_as_resolved": "26%"}, "refractive index": {"bar": "missed, with an error in a change of 4.1% among films, against a bar of 3.5% and 19% for predicting no change", "least_change_taken_as_resolved": "7%"}, "dielectric constant κ": {"bar": "missed, with an error in a change of 37% (45% among films), against a bar of 15% and 90% for predicting no change", "least_change_taken_as_resolved": "57%"}, "Tauc gap": {"bar": "missed, with an error in a change of 23%, against a bar of 9% and 39% for predicting no change", "least_change_taken_as_resolved": "26%"}, "mean bond length": {"bar": "missed, with an error in a change of 2.7% among films, against a bar of 2% and 22% for predicting no change", "least_change_taken_as_resolved": "4%"}, "mean coordination number": {"bar": "missed, with an error in a change of 13% (15% among films), against a bar of 10% and 69% for predicting no change", "least_change_taken_as_resolved": "17%"}}}, "density_g_per_cm3": {"mean": 4.039, "standard_error": 0.03, "cells": 6}, "youngs_modulus_gpa": {"mean": 113.224, "standard_error": 6.007, "cells": 6}, "refractive_index": {"mean": 1.868, "standard_error": 0.004, "cells": 4}, "static_dielectric_constant": {"mean": 14.44, "standard_error": 0.561, "cells": 4}, "tauc_gap_ev": {"mean": 5.731, "standard_error": 0.077, "cells": 4}, "mean_coordination": {"mean": 5.267, "standard_error": 0.042, "cells": 6}, "mean_bond_length_angstrom": {"mean": 2.064, "standard_error": 0.006, "cells": 6}, "formation_energy_ev_per_atom": {"mean": -3.485, "standard_error": 0.005, "cells": 6}, "reuss_lower_bound_on_youngs_modulus_gpa": 96.85, "neighbours": {"Al": {"O": {"number": 4.369, "median_distance_angstrom": 1.787}}, "La": {"O": {"number": 7.279, "median_distance_angstrom": 2.518}}, "O": {"Al": {"number": 1.578, "median_distance_angstrom": 1.787}, "La": {"number": 0.869, "median_distance_angstrom": 2.518}, "Sc": {"number": 1.064, "median_distance_angstrom": 2.104}}, "Sc": {"O": {"number": 5.716, "median_distance_angstrom": 2.104}}}, "spectrum": {"note": "Near and below the gap it includes the defect states that so fast a quench leaves.", "photon_energy_ev": [4.7, 5.2, 5.7, 6.2, 6.7, 7.2, 7.7, 8.2, 8.7], "epsilon_2": [0.0, 0.0, 0.026, 0.269, 0.96, 2.131, 2.945, 3.436, 3.698]}, "notes_on_the_results": {"remarks": ["HSE06's highest filled and lowest empty levels at Γ, which may be a defect's, lie 5.40, 5.33, 5.38, 5.43 eV apart in the cells. It puts the six levels on each side of the gap 1.28 eV further apart, on average, than r²SCAN does.", "Tauc's line is fitted to the cells' mean r²SCAN spectrum of independent electrons, raised by that much, where α is 30,000 to 200,000 cm⁻¹. α first reaches 10,000 cm⁻¹ at 5.90 eV and 100,000 cm⁻¹ at 6.60 eV.", "The cells' own indices are 1.878, 1.868, 1.858, 1.867, and those cells' mean density is 4.045 g/cm³."]}, "run_times": ["melt and quench on the learned potential PET-MAD-S 1.6 (with VASP's single points, to correct its pressure), 6 runs (100 atoms): 4,885 to 7,378 s each on 4 vCPUs (AMD EPYC).", "r²SCAN+rVV10 relaxation in VASP, 6 runs (100 atoms): 449 to 1,501 s each on 16 vCPUs (AMD EPYC).", "r²SCAN response to a field in VASP, 4 runs (100 atoms): 1,866 to 3,289 s each on 16 vCPUs (AMD EPYC, Intel Xeon).", "r²SCAN+rVV10 force constants in VASP, 4 runs (100 atoms): 665 to 1,158 s each on 16 vCPUs (AMD EPYC, Intel Xeon).", "r²SCAN+rVV10 elastic constants in VASP, 6 runs (100 atoms): 1,132 to 1,571 s each on 16 vCPUs (AMD EPYC, Intel Xeon).", "HSE06 levels in VASP, 4 runs (100 atoms): 176 to 340 s each on 16 vCPUs (AMD EPYC, Intel Xeon).", "r²SCAN optical spectrum in VASP, 4 runs (100 atoms): 724 to 946 s each on 16 vCPUs (AMD EPYC, Intel Xeon)."]}